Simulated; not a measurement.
{"formula": "Y6SiTe3S2", "space_group": "C2/m", "property": "relaxed structure and formation energy", "method": {"name": "r²SCAN+rVV10", "program": "dft", "known_error": "On compounds with a large volume per atom in our tests, it missed measured formation enthalpies by 0.06 eV per atom and volumes by 1.7% on average. Its competing phases and elements may have used one too. Put on one zero, their energies agreed within 0.13 meV per atom in nine of ten, but about one magnetic run in fifty ended in another state."}, "notes": ["A learned potential took the relaxation's first steps, and DFT finished it. No distortion of lower symmetry was looked for, except any that an order of spins or orbitals brings, so the crystal may be unstable against one.", "The values with spin–orbit coupling rest on a further run, with no atom moved. All the others leave it out.", "The hull is built from a list of measured and predicted phases of these elements, in the same method. Most of those were relaxed by a learned potential and then loosely by DFT, which in a few left the potential's cell as it was.", "In our tests the cohesive energies of 22 transition metals missed by 0.4 eV per atom on average, and a compound carries its elements' errors in proportion.", "The states at the Fermi level are averaged over about 0.1 eV.", "A label such as Y1 counts that element's sites, in the structure's order.", "Our list of phases has no other structure of this formula, so none was compared."], "structure": {"cell": {"a": 7.11, "b": 12.316, "c": 7.39, "beta": 108.65}, "sites": [["Y", "4i", 0.2606, 0, 0.7889], ["Y", "8j", 0.2358, 0.1655, 0.2114], ["Si", "2a", 0, 0, 0], ["Te", "2d", 0, 0.5, 0.5], ["Te", "4h", 0, 0.1673, 0.5], ["S", "4g", 0, 0.3334, 0]], "relaxed_in": "r²SCAN+rVV10", "before_relaxation": {"source": "a calculated one from the Alexandria database", "space_group": "C2/m", "cell": {"a": 7.134, "b": 12.35, "c": 7.456, "beta": 108.54}, "sites": [["Y", "4i", 0.2616, 0, 0.7903], ["Y", "8j", 0.2355, 0.1657, 0.2102], ["Si", "2a", 0, 0, 0], ["Te", "2d", 0, 0.5, 0.5], ["Te", "4h", 0, 0.1669, 0.5], ["S", "4g", 0, 0.3333, 0]]}}, "values": {"formation_energy_eV_per_atom": -1.769, "energy_above_hull_meV_per_atom": 10, "cohesive_energy_eV_per_atom": 5.48, "band_gap_eV": 0.0, "states_at_fermi_level_per_eV_per_atom": 0.37, "unenhanced_sommerfeld_coefficient_mJ_per_K2_per_mol_of_atoms": 0.87, "density_g_per_cm3": 5.46, "volume_Å3_per_atom": 25.55, "magnetic_order": "none", "formation_energy_with_spin_orbit_eV_per_atom": -1.765, "band_gap_with_spin_orbit_eV": 0.0, "states_at_fermi_level_with_spin_orbit_per_eV_per_atom": 0.37, "dimensions_of_bonding": 3, "is_polar": false, "nearest_neighbours_Å": {"Y–Si": 2.78, "Y–S": 2.8, "Y–Te": 3.11}, "neighbours": {"Y1": "1 Si at 2.78 Å, 2 S at 2.80 Å and 3 Te (2 at 3.12 and 1 at 3.13 Å)", "Y2": "1 Si at 2.78 Å, 2 S at 2.80 Å and 3 Te (2 at 3.11 and 1 at 3.12 Å)", "Si": "6 Y at 2.78 Å [octahedron, angles 86 to 94°]", "Te1": "6 Y (4 at 3.11 and 2 at 3.13 Å)", "Te2": "6 Y (2 at 3.11 and 4 at 3.12 Å)", "S": "6 Y at 2.80 Å"}, "shortest_distances_of_other_pairs_Å": {"Y–Y": 3.78}, "lowest_mixture_of_other_formulas": [{"formula": "Y2TeS", "space_group": "P6_3/mmc", "share_of_atoms": 0.467, "formation_energy_eV_per_atom": -1.982, "structure_is_by_analogy": true}, {"formula": "Y3SiTe2", "space_group": "Fddd", "share_of_atoms": 0.4, "formation_energy_eV_per_atom": -1.46, "structure_is_by_analogy": true}, {"formula": "Y4SiS3", "space_group": "I4/mmm", "share_of_atoms": 0.133, "formation_energy_eV_per_atom": -2.028, "structure_is_from": "the Materials Project"}], "energy_above_that_mixture_meV_per_atom": 10}, "notes_on_the_results": {"notes": ["Through its 3 Te and 2 S, each Y shares edges with 8 Y, and corners with 9 Y (Y–S/Te–Y 82 to 180°). That count leaves out Si.", "The formation energy is relative to hcp Y (ferromagnetic in r²SCAN+rVV10, unlike the real metal; the moments lower that metal by about 40 meV per Y atom), diamond Si, trigonal Te and orthorhombic S₈.", "No lower state came from starting with parallel spins."]}, "run_times": {"relaxation_and_ground_state": ["The learned potential PET-MAD, first guess at the structure, which DFT may not use (12 atoms): 10 s on 4 vCPUs (AMD EPYC).", "r²SCAN+rVV10 single point (12 atoms, 32 k-points, spin-polarised): 21 s on 4 vCPUs (AMD EPYC).", "r²SCAN+rVV10 single point, 4 runs (12 atoms): from 8 s (108 k-points, light settings) to 13 s (108 k-points, spin-polarised, light settings) on 16 vCPUs (AMD EPYC), summing to 42 s.", "r²SCAN+rVV10 relaxation (12 atoms, 135 k-points, 5 steps): 16 s on 16 vCPUs (AMD EPYC).", "r²SCAN+rVV10 single point with band energies (12 atoms, 160 k-points, bands at 227 k-points): 29 s on 16 vCPUs (AMD EPYC).", "r²SCAN+rVV10 single point with density of states (12 atoms, 4×4×4 k-mesh, 8×8×8 k-mesh for the density of states): 12 s on 16 vCPUs (AMD EPYC).", "r²SCAN+rVV10+SOC single point with density of states (12 atoms, 4×4×4 k-mesh, 8×8×8 k-mesh for the density of states): 45 s on 16 vCPUs (AMD EPYC).", "Together these used 40 vCPU-minutes."]}}